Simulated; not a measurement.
{"property": "local vibrational modes of a defect", "host": "germanium", "formula": "Ge", "defect": "P on a site of Ge paired with an interstitial O", "symbol": "P_Ge–O_i", "charge": "+1", "space_group_of_the_host": "Fd-3m", "series": ["Local modes of an interstitial O paired with another defect, in germanium", "Local modes of P_Ge–O_i in germanium, by charge", "Local modes of P_Ge–O_i(+1) across hosts"], "method": "Every value is calculated by DFT, and not measured, in the plane-wave PAW program VASP 6.6.1, and is in the meta-GGA r²SCAN unless it's under another method's name. The cell has 64 sites, on the measured lattice (at 298 K, doi:10.1107/S0021889875010965), with a shifted 2×2×2 k-mesh, a cutoff of 500 eV and the PAW files Ge_d, O_GW_new and P_GW. Its charge has a uniform background, and its forces no correction for that. Each run began with a rough one in PBEsol, from neutral atoms, whose mismatch in charge can set off a BRMIX warning there. The form and spin that it starts from were the lowest at this charge in HSE06, in a search of many sites, shapes and spins in our DFT code, on an earlier build, in which this charge is stable for some Fermi levels. That leaves out states whose carrier spreads into the host's bands. Such a search misses a lower form in about 4% of cases. r²SCAN relaxed that start, and moved each light atom (P#2 and O#1) by ±0.02 Å along three axes. The other force constants began as the perfect supercell's in r²SCAN, with guessed springs for new bonds. Those that a local mode needs were then calculated, by further moves along it, until at least 95% of it lay along calculated moves. That analysis is by our own code. To compare methods, r²SCAN, the screened hybrid HSE06 and the GGAs PBEsol and RPBE were each set to relax the defect in a cell of 64 sites with one k-point, and to move it there along the highest of those modes, up to three (only the highest of a degenerate set), allowing for a small change in their shape. All keep that one lattice. Each method's own would change its values. There is no dispersion term, spin–orbit coupling, temperature or zero-point expansion of the lattice.", "lab_check": "For modes of heavier atoms, r²SCAN passed a check against 45 measured lines in semiconductors, with none in an oxide. It found no mode for one. Its harmonic values of the rest were 2.0% off on average and 9% at worst, and its changes between defects in one host were 8% off, with the right sign in 269 of the 270 that were over 3%. HSE06 was about 2% off, and PBEsol and RPBE 3 to 4% too low. Over both H and heavier atoms, 45 isotope shifts were 4.6% off. Most of the measured lines were read in abstracts, reviews and tables, and no mode in a gap of the host's bands was among them.", "known_error": "No larger cell was tried in this host. In silicon, a cell of this size with this k-mesh mostly gave wavenumbers up to 3% lower than one of 216 sites, and another structure for H beside Pt or Ag. Harder PAW files at 950 eV changed 115 defects' modes by 0.5% on average and 7% at most. Moving every atom changed three defects' by at most 0.2%. A mode near a band's edge can count as local in one cell and not in another, and one can be missed if it's weakly localised, above all in a gap, or if it lies mostly on a displaced neighbour. Under 1,000 cm⁻¹ HSE06's values, which come from its forces, are now and then rough. ", "definitions": "A local mode here lies outside the perfect crystal's phonon bands (over 1% above their top, or in a gap and 2.5% clear of them), and has at least 30% of its kinetic energy on the light atoms and their neighbours. The defect's other atoms may have modes of their own, which are given apart, and only where they were calculated and lie over 2% above the bands. The point group is that of the atoms within about 3 Å of the defect, to 0.05 Å. Modes that it makes degenerate are given as one, at their mean, since the cell's shape and its k-points can split them, and can lower the point group too. Wavenumbers are harmonic unless they're called anharmonic, and are for each element's commonest isotope. Whether a mode shows in infrared absorption or Raman scattering isn't calculated. A light atom's force constants and own wavenumbers are with every other atom held, along its three principal axes, and aren't lines of a spectrum. Its quartiles are those of the wavenumbers among which its kinetic energy along that axis is shared once all atoms move. Inside the host's bands these are rough, since they rest mostly on the perfect crystal's force constants, and are no sharp lines. A small v is a vacancy.", "structure_in_r²SCAN": {"shape": "One O lies between the sites, with 1 P at 1.57 Å and 1 Ge at 1.84 Å. One P lies 0.38 Å from a 4-fold site of Ge, with 1 O at 1.57 Å and 3 Ge at 2.38 to 2.39 Å. Those two atoms are 1.57 Å apart.", "point_group": "Cs", "atoms_Å": {"O#1": "0.000 0.000 0.000", "P#2": "-1.230 -0.689 -0.692", "Ge#3": "0.598 1.230 1.226", "Ge#4": "0.241 -2.011 -2.014", "Ge#5": "-2.529 0.923 -1.884", "Ge#6": "-2.530 -1.881 0.919"}, "largest_force_left_eV/Å": 0.009}, "electrons_in_r²SCAN": {"net_spin_μB": 0, "least_gap_within_one_spin_at_the_k_point_eV": 0.74, "energies_of_other_net_spins_above_it_unrelaxed_with_64_sites_and_one_k_point_eV": {"2 μB": 0.96}}, "top_of_the_host's_phonon_bands_in_r²SCAN": "297 cm⁻¹, from the force constants of a perfect cell of 216 sites.", "local_modes": [{"r²SCAN_wavenumber_cm⁻¹": 986, "degeneracy": 1, "lies": "232% above the host's phonon bands", "motion": "It's shared by O#1 and P#2.", "shares_of_its_kinetic_energy": {"O#1": 0.76, "P#2": 0.23}, "moves_for_a_longest_of_1": {"O#1": "0.67 0.53 0.53", "P#2": "-0.30 -0.18 -0.18"}, "changes_of_bonds_with_those_moves": {"O#1–P#2": 1.38, "P#2–Ge#6": -0.14, "P#2–Ge#5": -0.14, "O#1–Ge#3": -0.96}, "direction_of_O#1's_move": "7° from a ⟨111⟩ direction", "isotopes_in_r²SCAN": [{"change": "¹⁸O in place of ¹⁶O at O#1", "wavenumber_cm⁻¹": 944, "shift_cm⁻¹": -42.7}], "by_method_with_64_sites_and_one_k_point_cm⁻¹": {"r²SCAN": 983, "HSE06": 1023, "PBEsol": 935, "RPBE": 920}, "methods'_range_as_%_of_their_mean": 10.6}, {"r²SCAN_wavenumber_cm⁻¹": 445, "degeneracy": 1, "lies": "50% above the host's phonon bands", "shares_of_its_kinetic_energy": {"P#2": 0.45, "O#1": 0.33, "Ge#3": 0.21}, "moves_for_a_longest_of_1": {"O#1": "0.25 -0.69 -0.68", "P#2": "-0.74 -0.27 -0.27", "Ge#3": "0.11 0.25 0.25", "Ge#5": "0.05 -0.02 0.02", "Ge#6": "0.04 0.02 -0.02"}, "changes_of_bonds_with_those_moves": {"O#1–P#2": 0.41, "P#2–Ge#4": 0.16, "P#2–Ge#6": -0.4, "P#2–Ge#5": -0.41, "O#1–Ge#3": 1.21}, "direction_of_P#2's_move": "27° from a ⟨100⟩ direction", "isotopes_in_r²SCAN": [{"change": "¹⁸O in place of ¹⁶O at O#1", "wavenumber_cm⁻¹": 436, "shift_cm⁻¹": -8.4}], "by_method_with_64_sites_and_one_k_point_cm⁻¹": {"r²SCAN": 442, "HSE06": 444, "PBEsol": 428, "RPBE": 427}, "methods'_range_as_%_of_their_mean": 3.9}, {"r²SCAN_wavenumber_cm⁻¹": 379, "degeneracy": 1, "lies": "28% above the host's phonon bands", "shares_of_its_kinetic_energy": {"P#2": 0.81, "Ge#4": 0.1, "Ge#5": 0.03, "Ge#6": 0.03}, "moves_for_a_longest_of_1": {"O#1": "0.14 0.01 0.01", "P#2": "-0.51 0.61 0.60", "Ge#3": "-0.03 -0.06 -0.06", "Ge#4": "0.14 -0.13 -0.13", "Ge#5": "0.06 -0.10 -0.03", "Ge#6": "0.06 -0.03 -0.10"}, "changes_of_bonds_with_those_moves": {"P#2–Ge#4": 1.22, "P#2–Ge#6": -0.46, "P#2–Ge#5": -0.48, "O#1–Ge#3": -0.15}, "direction_of_P#2's_move": "5° from a ⟨111⟩ direction", "by_method_with_64_sites_and_one_k_point_cm⁻¹": {"r²SCAN": 379, "HSE06": 389, "PBEsol": 370, "RPBE": 375}, "methods'_range_as_%_of_their_mean": 5.1}, {"r²SCAN_wavenumber_cm⁻¹": 373, "degeneracy": 1, "lies": "26% above the host's phonon bands", "motion": "P#2 moves to and fro between Ge#6 and Ge#5, lengthening one distance as it shortens the other: an asymmetric stretch.", "shares_of_its_kinetic_energy": {"P#2": 0.8, "Ge#6": 0.08, "Ge#5": 0.08}, "moves_for_a_longest_of_1": {"O#1": "0.00 -0.15 0.15", "P#2": "0.01 0.70 -0.71", "Ge#4": "0.00 -0.05 0.05", "Ge#5": "0.05 -0.17 0.10", "Ge#6": "-0.05 -0.10 0.17"}, "changes_of_bonds_with_those_moves": {"P#2–Ge#6": 1.03, "P#2–Ge#5": -1.02}, "direction_of_P#2's_move": "0° from a ⟨110⟩ direction"}], "light_atoms_in_r²SCAN": [{"atom": "P#2", "neighbours_Å": {"O#1": 1.57, "Ge#4": 2.379, "Ge#6": 2.389, "Ge#5": 2.389}, "principal_axes": [{"axis": "-0.77 -0.45 -0.46", "force_constant_eV/Å²": 36.8, "own_wavenumber_cm⁻¹": 568, "quartiles_cm⁻¹": [240, 440, 440]}, {"axis": "-0.64 0.55 0.54", "force_constant_eV/Å²": 13.9, "own_wavenumber_cm⁻¹": 349, "quartiles_cm⁻¹": [380, 380, 380]}, {"axis": "-0.01 -0.70 0.71", "force_constant_eV/Å²": 13.2, "own_wavenumber_cm⁻¹": 341, "quartiles_cm⁻¹": [370, 370, 370]}]}, {"atom": "O#1", "neighbours_Å": {"P#2": 1.57, "Ge#3": 1.837}, "angle_between_them_°": 147, "principal_axes": [{"axis": "-0.64 -0.54 -0.54", "force_constant_eV/Å²": 45.2, "own_wavenumber_cm⁻¹": 877, "quartiles_cm⁻¹": [990, 990, 990]}, {"axis": "-0.77 0.46 0.45", "force_constant_eV/Å²": 4.49, "own_wavenumber_cm⁻¹": 276, "quartiles_cm⁻¹": [190, 220, 280]}, {"axis": "0.00 -0.71 0.71", "force_constant_eV/Å²": 0.9, "own_wavenumber_cm⁻¹": 124, "quartiles_cm⁻¹": [30, 110, 130]}]}], "bonds_by_method_with_64_sites_and_one_k_point_Å": {"O#1–P#2": {"r²SCAN": 1.57, "HSE06": 1.563, "PBEsol": 1.586, "RPBE": 1.593}}, "host_crystal": {"primitive_cell_Å": ["0.0000 2.8289 -2.8289", "-2.8285 -2.8288 0.0000", "0.0000 2.8289 2.8289"], "supercell_matrices": {"64 sites": [[2, 4, 2], [2, 0, 2], [2, 0, -2]]}}, "run_times": ["r²SCAN relaxation, force constants and local modes, in VASP, in the small cell, on a 2×2×2 k-mesh (65 atoms): 7,331 s on 32 vCPUs (AMD EPYC).", "r²SCAN relaxation and displacements, in VASP, in the small cell (65 atoms): 2,756 s on 16 vCPUs (AMD EPYC).", "HSE06 relaxation and displacements, in VASP, in the small cell (65 atoms): 4,522 s on 32 vCPUs (Intel Xeon).", "PBEsol relaxation and displacements, in VASP, in the small cell (65 atoms): 892 s on 16 vCPUs (Intel Xeon).", "RPBE relaxation and displacements, in VASP, in the small cell (65 atoms): 957 s on 16 vCPUs (AMD EPYC).", "r²SCAN single point at another spin, in VASP, in the small cell (65 atoms): 194 s on 32 vCPUs (Intel Xeon)."]}